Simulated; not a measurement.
{"formula": "Zr4CuAu", "space_group": "P4/mmm", "property": "relaxed structure and formation energy", "method": {"name": "r²SCAN", "program": "dft", "known_error": "On alloys and other crystals with few anions or none in our tests, it missed measured formation enthalpies by 0.05 eV per atom and volumes by 1.5% on average. Its competing phases and elements may have used any of our builds. Put on one zero, their energies agreed within 0.13 meV per atom in nine of ten, but about one magnetic run in fifty ended in another state."}, "notes": ["A learned potential took the relaxation's first steps, and DFT finished it. No distortion of lower symmetry was looked for, except any that an order of spins or orbitals brings, so the crystal may be unstable against one.", "The values with spin–orbit coupling rest on a further run, with no atom moved. All the others leave it out.", "The hull is built from a list of measured and predicted phases of these elements, in the same method. Most of those were relaxed by a learned potential and then loosely by DFT, which in a few left the potential's cell as it was.", "In our tests the cohesive energies of 22 transition metals missed by 0.4 eV per atom on average, and a compound carries its elements' errors in proportion.", "The states at the Fermi level are averaged over about 0.1 eV.", "A label such as Zr1 counts that element's sites, in the structure's order.", "The formation energy is relative to ω-Zr (lower in r²SCAN than its usual form), fcc Cu and fcc Au.", "Our list of phases has no other structure of this formula, so none was compared."], "values": {"formation_energy_eV_per_atom": -0.288, "energy_above_hull_meV_per_atom": 17, "cohesive_energy_eV_per_atom": 5.3, "band_gap_eV": 0.0, "states_at_fermi_level_per_eV_per_atom": 0.58, "unenhanced_sommerfeld_coefficient_mJ_per_K2_per_mol_of_atoms": 1.37, "density_g_per_cm3": 8.55, "volume_Å3_per_atom": 20.24, "magnetic_order": "none", "formation_energy_with_spin_orbit_eV_per_atom": -0.298, "band_gap_with_spin_orbit_eV": 0.0, "states_at_fermi_level_with_spin_orbit_per_eV_per_atom": 0.6, "dimensions_of_bonding": 3, "is_polar": false, "nearest_neighbours_Å": {"Zr–Cu": 2.86, "Zr–Au": 2.98}, "neighbours": {"Zr1": "4 Au at 2.98 Å and 9 Zr (4 at 3.14, 4 at 3.26 and 1 at 3.79 Å)", "Zr2": "4 Cu at 2.86 Å and 9 Zr (4 at 3.14, 4 at 3.26 and 1 at 3.38 Å)", "Cu": "8 Zr at 2.86 Å and 4 Cu at 3.26 Å", "Au": "8 Zr at 2.98 Å and 4 Au at 3.26 Å [cuboctahedron]"}, "lowest_mixture_of_other_formulas": [{"formula": "Zr3Au", "space_group": "Pm-3n", "share_of_atoms": 0.667, "formation_energy_eV_per_atom": -0.375, "structure_is_from": "the Materials Project"}, {"formula": "Zr7Cu10", "space_group": "Cmce", "share_of_atoms": 0.218, "formation_energy_eV_per_atom": -0.183, "structure_is_from": "the Materials Project"}, {"formula": "Zr2Cu", "space_group": "I4/mmm", "share_of_atoms": 0.115, "formation_energy_eV_per_atom": -0.128, "structure_is_from": "the Materials Project"}], "energy_above_that_mixture_meV_per_atom": 17}, "structure": {"cell": {"a": 3.258, "c": 11.437}, "sites": [["Zr", "2g", 0, 0, 0.3343], ["Zr", "2h", 0.5, 0.5, 0.1477], ["Cu", "1a", 0, 0, 0], ["Au", "1d", 0.5, 0.5, 0.5]], "relaxed_in": "r²SCAN", "before_relaxation": {"source": "a calculated one from the Open Quantum Materials Database", "space_group": "P4/mmm", "cell": {"a": 3.269, "c": 11.473}, "sites": [["Zr", "2g", 0, 0, 0.3329], ["Zr", "2h", 0.5, 0.5, 0.1478], ["Cu", "1a", 0, 0, 0], ["Au", "1d", 0.5, 0.5, 0.5]]}}, "notes_on_the_results": {"notes": ["The relaxed crystal is itself among the listed phases, one from OQMD.", "No lower state came from starting with parallel spins."]}, "run_times": {"relaxation_and_ground_state": ["The learned potential PET-MAD, first guess at the structure, which DFT may not use (6 atoms): 15 s on 4 vCPUs (AMD EPYC).", "r²SCAN single point, 5 runs (6 atoms): from 8 s (256 k-points, light settings) to 16 s (726 k-points) on 4 vCPUs (AMD EPYC), summing to 56 s.", "r²SCAN relaxation (6 atoms, 324 k-points, 4 steps): 16 s on 4 vCPUs (AMD EPYC).", "r²SCAN single point with band energies (6 atoms, 392 k-points, bands at 164 k-points): 22 s on 4 vCPUs (AMD EPYC).", "r²SCAN single point with density of states (6 atoms, 243 k-points, 1,944-point k-mesh for the density of states): 11 s on 4 vCPUs (AMD EPYC).", "r²SCAN+SOC single point with density of states (6 atoms, 243 k-points, 1,944-point k-mesh for the density of states): 18 s on 16 vCPUs (AMD EPYC).", "Together these used 13 vCPU-minutes."]}}